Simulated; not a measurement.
{"formula": "Hg2Cd3SeS4", "space_group": "I-4m2", "property": "Seebeck coefficient against doping and temperature", "of": {"carriers": "electrons"}, "method": {"name": "Boltzmann equation at a constant relaxation time, on HSE06's bands with spin–orbit coupling, as our own script fitted them to its levels and r²SCAN's", "program": "The DFT code and BoltzTraP2 26.3.1", "known_error": "In our tests on 16 doped crystals with gaps under 1 eV in r²SCAN, it missed 66 measured coefficients by 20 μV/K in the median, and nine in ten by under 70."}, "notes": ["BoltzTraP2 interpolated the bands from 106 k-points that symmetry leaves distinct, and misses further points near the edges by about 3 meV.", "Each mass is that of one parabolic band with as many electrons and the same conductivity or Seebeck coefficient.", "The values without an axis are for grains of all orientations side by side.", "While one sign of carrier conducts, the coefficient depends on how the relaxation time changes with energy, and not on its length. The second set of values has scattering in proportion to the density of states, which in doped crystals missed measurements by more, nearly always falling short, and sometimes had the wrong sign.", "The highest power factor is sought among the dopings of 10¹⁷ to 10²¹ per cm³ that give the coefficient the carriers' own sign, and leave the Fermi level within 0.5 eV of the gap.", "Doping only moves the Fermi level in the static crystal's bands, which is crude at 10²¹ per cm³. Phonon drag and polarons are left out, and whether the crystal can be so doped or so heated isn't calculated."], "caution": "Some of these results are doubtful; see the notes after them.", "structure": {"cell": {"a": 4.186, "c": 29.56}, "sites": [["Hg", "4e", 0, 0, 0.1953], ["Cd", "2a", 0, 0, 0], ["Cd", "4e", 0, 0, 0.4029], ["Se", "2c", 0, 0.5, 0.25], ["S", "4f", 0, 0.5, 0.0486], ["S", "4f", 0, 0.5, 0.6455]], "relaxed_in": "r²SCAN+rVV10", "starting_structure": "a calculated one, made by putting other elements into a structure from the Materials Project or the Crystallography Open Database and relaxing it with the learned potential PET-OMat"}, "values": {"net_doping_per_cm3": [1e+18, 1e+19, 1e+20, 1e+21], "seebeck_coefficient_microvolt_per_K": {"300 K": [-221, -76, -21, null], "600 K": [-312, -139, -42, null], "900 K": [-369, -186, -62, null]}, "seebeck_coefficient_with_scattering_by_density_of_states_microvolt_per_K": {"300 K": [-170, -40, -1, null], "600 K": [-252, -85, -2, null], "900 K": [-304, -123, -8, null]}, "seebeck_coefficient_by_axis_microvolt_per_K": {"a": {"300 K": [-221, -76, -23, null], "600 K": [-312, -139, -47, null], "900 K": [-370, -188, -70, null]}, "c": {"300 K": [-221, -76, -18, null], "600 K": [-312, -138, -31, null], "900 K": [-367, -183, -41, null]}}, "conductivity_over_relaxation_time_1e18_per_ohm_m_s": {"300 K": [0.23, 2.0, 12, null], "600 K": [0.2, 1.9, 12, null], "900 K": [0.18, 1.7, 12, null]}, "conductivity_over_relaxation_time_by_axis_1e18_per_ohm_m_s": {"a": {"300 K": [0.23, 2.1, 13, null], "600 K": [0.21, 1.9, 13, null], "900 K": [0.19, 1.8, 13, null]}, "c": {"300 K": [0.21, 1.8, 11, null], "600 K": [0.19, 1.7, 10, null], "900 K": [0.17, 1.6, 9.6, null]}}, "undoped_seebeck_coefficient_microvolt_per_K": {"600 K": -646, "900 K": -416}, "undoped_seebeck_coefficient_with_scattering_by_density_of_states_microvolt_per_K": {"600 K": -814, "900 K": -534}, "undoped_seebeck_coefficient_by_axis_microvolt_per_K": {"a": {"600 K": -569, "900 K": -357}, "c": {"600 K": -842, "900 K": -570}}, "undoped_conductivity_over_relaxation_time_1e18_per_ohm_m_s": {"600 K": 0.0003, "900 K": 0.014}, "undoped_conductivity_over_relaxation_time_by_axis_1e18_per_ohm_m_s": {"a": {"600 K": 0.00033, "900 K": 0.015}, "c": {"600 K": 0.00025, "900 K": 0.011}}, "undoped_carriers_of_each_sign_per_cm3": {"600 K": 1300000000000000.0, "900 K": 6.4e+16}, "fermi_level_above_the_conduction_band_bottom_eV": {"300 K": [0.01, 0.13, 0.48, null], "600 K": [-0.05, 0.11, 0.47, null], "900 K": [-0.14, 0.07, 0.45, null]}, "conductivity_mass_in_electron_masses": {"300 K": [0.12, 0.14, 0.23, null], "600 K": [0.14, 0.15, 0.23, null], "900 K": [0.15, 0.16, 0.24, null]}, "seebeck_mass_in_electron_masses": {"300 K": [0.12, 0.12, 0.15, null], "600 K": [0.12, 0.13, 0.15, null], "900 K": [0.13, 0.13, 0.15, null]}, "highest_power_factor_over_relaxation_time_1e10_W_per_m_K2_s": {"300 K": 1.3, "600 K": 3.6, "900 K": 6.3}, "doping_at_that_power_factor_per_cm3": {"300 K": 4e+18, "600 K": 1e+19, "900 K": 2e+19}, "seebeck_coefficient_at_that_power_factor_microvolt_per_K": {"300 K": -131, "600 K": -136, "900 K": -138}, "gap_of_these_bands_eV": 0.99}, "ground_state": {"method": "r²SCAN+rVV10", "program": "dft", "energy_above_hull_meV_per_atom": 20, "magnetic_order": "none"}, "notes_on_the_results": {"notes": ["The bands are r²SCAN's, corrected by a fit to HSE06's own levels at 36 k-points. Near the edges the fit misses a point that is left out of it by about 5 meV, on average.", "The bands have a gap of 0.99 eV, against a gap of 0.50 eV in r²SCAN with spin–orbit coupling.", "Within 0.3 eV of their bottom, the conduction bands have minima at Γ (one valley). Near the valence band's top the fit misses one of HSE06's own levels by 26 meV.", "The undoped values hang on the gap, and the coefficient above all on the assumption that electrons and holes have the same relaxation time. At 600 and 900 K they hold only for a perfect crystal, since a real one's defects can outnumber so few carriers. At 600 K the coefficient can be tens of μV/K off, since the sums count no state over 18 kT from the Fermi level. At 300 K the gap is too wide for the sums to give them.", "A null Seebeck coefficient at one doping is where the Fermi level would lie over 0.5 eV beyond the gap, which wasn't calculated.", "The remaining notes are on the crystal's structure and ground state.", "In r²SCAN+rVV10, a gap as narrow as this crystal's is often half the real one, or less."]}, "run_times": {"this_property": ["r²SCAN single point, 2 runs (10 atoms): 9 s (49 k-points) and 26 s (243 k-points) on 4 vCPUs (AMD EPYC).", "r²SCAN single point with band energies, 2 runs (10 atoms, 128 k-points): 17 s (bands at 7 k-points) and 31 s (bands at 74 k-points) on 4 vCPUs (AMD EPYC).", "r²SCAN+SOC single point with band energies, 6 runs (10 atoms, 81 k-points): from 18 s (bands at 3 k-points) to 41 s (bands at 67 k-points) on 16 vCPUs (AMD EPYC), summing to 2.5 min.", "Gaussian-process model of a hybrid's correction to the bands, 3 runs: 1 to 2 s each on 4 vCPUs (AMD EPYC), summing to 5 s.", "HSE06+SOC single point with band energies, 3 runs (10 atoms, 25 k-points, light settings): from 1.8 min (bands at 9 k-points) to 2.4 min (bands at 12 k-points) on 32 vCPUs (AMD EPYC), summing to 6.3 min.", "BoltzTraP2, band interpolation and Boltzmann transport (10 atoms, 14 bands, 106 irreducible k-points): 6 s on 4 vCPUs (AMD EPYC).", "BoltzTraP2, band interpolation and search for valleys (10 atoms, 14 bands, 106 irreducible k-points): 5 s on 4 vCPUs (AMD EPYC).", "Together these used 4.1 vCPU-hours."]}}